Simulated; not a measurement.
{"formula": "RuCu2Zn8", "space_group": "C2/m", "property": "magnetic ground state among collinear orders", "method": {"name": "r²SCAN", "program": "dft", "known_error": "On metals with no moment on V to Ni or in an f shell in our tests, it told rightly whether a magnet has a net moment or is an antiferromagnet in 4 of 7, gave moments to 7 of 18 that have no magnetic order, and made weak magnets' moments several times too large. Its competing phases and elements may have used any of our builds. Put on one zero, their energies agreed within 0.13 meV per atom in nine of ten, but about one magnetic run in fifty ended in another state."}, "notes": ["The moments are spins alone, and a site's is that within a sphere whose radius is about 0.4 of its atom's shortest bond.", "The polarisation is averaged over about 0.1 eV."], "caution": "Some of these results are doubtful; see the notes after them.", "structure": {"cell": {"a": 13.799, "b": 3.638, "c": 6.088, "beta": 107.54}, "sites": [["Ru", "2a", 0, 0, 0], ["Cu", "4i", 0.2697, 0, 0.3592], ["Zn", "4i", 0.0972, 0, 0.4572], ["Zn", "4i", 0.1813, 0, 0.9079], ["Zn", "4i", 0.3612, 0, 0.8149], ["Zn", "4i", 0.4547, 0, 0.2716]], "relaxed_in": "r²SCAN", "starting_structure": "a calculated one from the Alexandria database"}, "values": {"magnetic_order": "ferromagnetic", "kind_of_order_is_decided_in_this_method": false, "net_moment_μB_per_formula_unit": 0.49, "magnetisation_T": 0.039, "site_moments_μB": {"Ru": 0.47}, "spin_polarisation_at_fermi_level_percent": 8, "list_of_orders": [{"order": "parallel spins", "energy_meV_per_magnetic_atom": 0}, {"order": "spins opposed in none of the Ru–Ru pairs at 3.65 Å, all at 6.07 Å and all at 7.13 Å", "energy_meV_per_magnetic_atom": 0.7}, {"order": "spins opposed in none of the Ru–Ru pairs at 3.65 Å, all at 6.07 Å and none at 7.13 Å", "energy_meV_per_magnetic_atom": 2.5}, {"order": "spins opposed in none of the Ru–Ru pairs at 3.65 Å, none at 6.07 Å and all at 7.13 Å", "energy_meV_per_magnetic_atom": 8.1}]}, "ground_state": {"method": "r²SCAN", "program": "dft", "energy_above_hull_meV_per_atom": 55}, "notes_on_the_results": {"notes": ["A second start reached a lower form with another magnetic state, so the kind of order isn't decided.", "By their coarse meshes of k-points, the list's energies can be several meV off.", "Started from a learned potential's guess instead, DFT relaxes the crystal into another form, with space group Immm and 13.60 Å³ per atom, which is 5 meV per atom lower. That form has no moments.", "The magnetic order is undecided, since the lowest states are too close to rank with confidence. One of them has opposed spins and no net moment, and the values are for another. DFT often gives a metal weak moments that the real one lacks, so this one's may not be real.", "This is the lowest state found from eight collinear starts. The list's distances and energies, per Ru, are from rougher runs with fewer k-points, on the structure relaxed from parallel spins. With the two compared states relaxed and with the full k-points, the best other state lies 1.7 meV per Ru higher. The list leaves out further states, from +22 up.", "The ground state leaves out spin–orbit coupling, which is strong on Ru, and can change or remove the moments, and with them the order and any gap."]}}